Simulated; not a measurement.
{"formula": "Pu3Br3Cl4", "space_group": "I-43d", "property": "plasma frequency and Fermi velocity", "method": {"name": "r²SCAN+U (U = 1 eV on Pu)", "program": "The DFT code and BoltzTraP2 26.3.1", "known_error": "In our tests on 28 metals, its plasma frequencies missed the measured ones by 13% in the median and were mostly too high, most of all in the magnets Fe and FeSn, at 1.7 and 2.6 times the measured."}, "notes": ["BoltzTraP2 interpolated the bands from 891 irreducible k-points. The sums over the Fermi surface are at 300 K, without spin–orbit coupling, averaged over magnetic domains. The plasma frequency is Drude's, unscreened. All electrons are taken to have one mean free path λ, which isn't calculated. Correlations that make electrons heavier are left out.", "In reality an actinide's 5f bands are much changed by spin–orbit coupling and by correlation, which are left out, so these figures are only a rough guide wherever those bands reach the Fermi level.", "These figures depend on the U, and this method can leave a real Mott insulator metallic.", "These are the figures of the magnetic order that is given, and can change much with that order.", "The remaining notes are on the crystal's structure and ground state.", "In our tests, r²SCAN+U put plutonium's dihalides, Pu₂Cl₅ and Pu₂Br₅ 40 to 110 meV per atom below mixtures of the metal and the trihalide. That is doubtful, since a study of the phase diagram of Pu and PuCl₃ found no lower chloride (Los Alamos report LADC-5728).", "The ground state's moments on plutonium are the spins alone, without the orbital moments that spin–orbit coupling brings. The real moments on plutonium, and their order, may be quite different, and in many such metals they vanish.", "r²SCAN+U can choose the wrong magnetic order, or give one to a crystal that really has none."], "caution": "Some of these results are doubtful; see the notes after them.", "values": {"plasma_frequency_eV": 0.31, "rms_fermi_velocity_1e5_m_per_s": 0.26, "resistivity_times_mean_free_path_1e-16_ohm_m2": 149, "spin_polarisation_of_current_percent": 100}, "structure": {"cell": {"a": 10.41}, "sites": [["Pu", "12a", 0.375, 0, 0.25], ["Br", "12b", 0.875, 0, 0.25], ["Cl", "16c", 0.1696, 0.1696, 0.1696]], "relaxed_in": "r²SCAN+U (U = 1 eV on Pu)", "starting_structure": "a calculated one from the Alexandria database"}, "ground_state": {"method": "r²SCAN+U", "program": "dft", "energy_above_hull_meV_per_atom": 0, "magnetic_order": "ferromagnetic"}, "notes_on_the_results": {"notes": ["The mean plasma frequency is 0.31 eV for the majority spin and 0.00 eV for the minority spin, which add in squares. In these sums the two spins have 1.54 and 0.00 states per eV and atom. With one relaxation time, the current's spin polarisation is 100%, in favour of the majority spin.", "A plasma frequency under 0.2 eV may be mostly the k-mesh's noise.", "The remaining notes are on the crystal's structure and ground state.", "An order of the f orbitals strains the crystal by up to 0.2% and shifts atoms by up to 0.02 Å, which is averaged out in the structure that is given.", "The crystal comes out as a metal with its U, which suits insulators: a U favours moments, and an order of charges or orbitals that would open a gap can be missed."]}, "run_times": {"this_property": ["r²SCAN+U single point with band energies, 10 runs (20 atoms, 6×6×6 k-mesh, spin-polarised): from 6.3 min (bands at 52 k-points) to 18 min (bands at 446 k-points) on 16 vCPUs (Intel Xeon), summing to 2.1 h.", "BoltzTraP2, band interpolation and Boltzmann transport, 5 runs (20 atoms, 6 bands): from 3 s (26 irreducible k-points) to 9 s (891 irreducible k-points) on 4 vCPUs (Intel Xeon), summing to 21 s.", "Together these used 33 vCPU-hours."]}}